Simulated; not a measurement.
{"property": "formation energy and charge levels of a defect in a 2D semiconductor or insulator", "host": "monolayer WSe₂ (2H) under 4% biaxial tension", "formula": "WSe2", "defect": "an adatom of Ni", "symbol": "Ni_ad", "series": ["Adatoms on monolayer WSe₂ under 4% biaxial tension, with what is put in changing", "Ni_ad in monolayer WSe₂, with the biaxial strain changing"], "method": "Plane-wave PAW DFT in our DFT code, on a free-standing monolayer that repeats only in its plane, with no symmetry and no vibrations. r²SCAN+rVV10 made 84 rough relaxations in a cell of 48 sites at one k-point, from different sites, remade bonds, random moves and net spins, and from the lowest neutral shapes among 120 relaxations in the learned potential PET-MAD and in another. r²SCAN+rVV10 relaxed the lowest few at each charge in the main cell of 108 sites at Γ, and HSE06, which has no dispersion here, relaxed the lowest few of those, and each charge's shape at the next. r²SCAN+rVV10 also tried HSE06's lowest. rev-vdW-DF2 relaxed only r²SCAN+rVV10's lowest, or failing that HSE06's. Each of these three functionals has its own lattice, which is strained and held. Forces were brought under 0.025 eV/Å. The charges from −2 to +2 were tried. The screened hybrid is a single point on HSE06's structure. It is r²SCAN with a share of exact exchange that follows the sheet's calculated screening, from 6% at short range to 100% at long range. Spin–orbit coupling is only in the values that name it, which are single points with any moment along the normal. Each listed charge's lowest state in the main cell was tested by our DFT code's search for lower electronic states. A charged cell is corrected to a lone defect by our own form of the dielectric-slab correction (after Komsa and others, Phys. Rev. X 4, 031044), with r²SCAN+rVV10's static polarisabilities and the far atoms' potentials.", "lab_check_and_known_error": "This kind missed its lab check for levels, sites and ionisation energies, and passed it for the type of doping. The levels were measured by tunnelling in Mo and W dichalcogenides on substrates, while these sheets are free, and are themselves uncertain by 0.1 to 0.35 eV. With spin–orbit shifts added, HSE06's one-electron levels missed 21 measured depths by 0.30 eV on average (14% of the gap, against a mark of 10%), mostly by being shallower, and ordered 87% of clearly different pairs rightly. Its charge transition levels missed 12 by 0.29 eV (15%), the screened hybrid's by 0.27 (14%), and both ordered only 55% rightly. HSE06 had the measured type of doping in 24 of 26 cases, and the site, shape or spin in 10 of 14, some of them measured on thicker crystals, and two hosts' ionisation energies missed by 3% on average. Before doubtful measurements were set aside those were 25 of 29, 10 of 15 and, for three hosts, 6%. No formation energy was checked against a measurement. In r²SCAN+rVV10, and mostly in Mo and W dichalcogenides, a cell about twice as large moved formation energies and levels by 0.02 eV on average (under 1% of the mean energy or gap), though a shallow carrier's can move by 0.2. In that functional VASP repeated 49 formation energies to 0.02 eV on average (0.7% of their mean size), and 99 levels to under 0.01 eV (0.3% of the gap). In 59 cases from across this kind, a search with three times the starts found an HSE06 state that was over 0.1 eV lower (4% of a typical gap) at 10 of 195 charges, by up to 0.85 eV, though at none in a Mo or W dichalcogenide.", "definitions": "A defect counts as named while its guests stay near their sites and no other atom leaves its own by most of a bond. Other defects of the same atoms, such as swaps, weren't searched in full. Charge transition levels are thermodynamic, between the lowest shapes and spins found at each charge, and include the weakly screened energy of charging a sheet in vacuum. Of the band gaps, only the screened hybrid's and G₀W₀'s have that energy too, so a level just beyond another method's edge (a negative depth) can be inside a free sheet's gap. The screened hybrid's depths can be a few tenths of an eV too large, as its gap is mostly wider than G₀W₀'s and lacks spin–orbit coupling. A substrate or a dielectric would narrow the gap, and make donors and acceptors shallower. A carrier spreads over the cell if its mean weight on the outer half of the atoms is over 60% of that on all. A charge that is only such a carrier isn't counted, and a method that doesn't hold a charge has no value for its levels. A defect that is positive at mid-gap acts as a donor, and one that is negative as an acceptor, while a neutral one may still be a deep trap. There two charges are given where a level lies within 0.1 eV, and a neutral defect's spread carrier counts as given up. The screening length is 2π times the in-plane polarisability. One-electron levels are Kohn–Sham eigenvalues above that method's valence band, aligned by the far atoms with no charge correction. They're among the ten bands on either side of the last filled one, less those that spread over the cell. Without spin or spin–orbit coupling each holds two electrons. HSE06's solid reservoirs have r²SCAN+rVV10's cells, which are scaled to its own minimum unless they hold layers, chains or molecules. In a limit that is rich in one of the host's elements, the monolayer sets the other's, and no further compound is considered. A method in which the monolayer is unstable against its elements has no such limits. Heights count from the bent sheet, and nearest atoms are in Å from the defect's middle, with z along the normal. Moments are Hirshfeld's. A small v is a vacancy.", "notes": ["The functionals differ over magnetic metals, and HSE06 suits them least, so formation energies from metallic Ni are less sure, though the levels don't rest on that. In HSE06, r²SCAN+rVV10 and rev-vdW-DF2 that metal has 0.9, 0.7 and 0.6 μB, and a cohesion of 3.4, 4.8 and 4.9 eV an atom.", "In HSE06 and r²SCAN+rVV10 neutral Ni_ad is metastable, since the same atoms are lower as another defect, which is described at the end. No barrier between them was calculated, and no other neutral value is of that form.", "At the charge +2, HSE06 didn't hold a further hole at the defect.", "At the charge -1, r²SCAN+rVV10 didn't hold a further electron at the defect.", "At the charge -2, r²SCAN+rVV10 didn't hold a further electron at the defect."], "host_values": {"lattice_constants_Å": {"HSE06": [3.419], "r²SCAN+rVV10": [3.431], "rev-vdW-DF2": [3.437]}, "bonds_in_HSE06_Å": {"W–Se": [2.55]}, "band_gap_eV": {"HSE06": 1.49, "screened hybrid": 1.95, "r²SCAN+rVV10": 1.12, "rev-vdW-DF2": 1.09, "r²SCAN+rVV10 with spin–orbit coupling": 0.96}, "valence_band_from_the_vacuum_eV": {"HSE06": -5.59, "screened hybrid": -5.85, "r²SCAN+rVV10": -5.4, "rev-vdW-DF2": -5.42, "r²SCAN+rVV10 with spin–orbit coupling": -5.26}, "static_screening_length_in_r²SCAN+rVV10_Å": 47.7, "formation_energy_eV_per_formula_unit": {"HSE06": -1.8, "r²SCAN+rVV10": -1.48, "rev-vdW-DF2": -1.35}}, "formation_energy_when_neutral_eV": {"caution": "Some of these results are doubtful; see the notes after them.", "from fcc Ni": {"HSE06": 1.83, "r²SCAN+rVV10": 2.05, "rev-vdW-DF2": 1.88}, "notes_on_the_results": {"caution": ["At the charge 0 the same atoms were 0.4 eV lower as another defect, in HSE06, which isn't counted."]}}, "energy_released_as_the_free_neutral_atom_joins_the_sheet_eV": {"HSE06": 1.54, "r²SCAN+rVV10": 2.8, "rev-vdW-DF2": 2.99}, "charge_with_the_Fermi_level_at_mid_gap": {"HSE06": "+1 or 0", "screened hybrid": "0", "r²SCAN+rVV10": "0", "rev-vdW-DF2": "0"}, "charges_stable_within_the_gap": {"HSE06": [1, 0], "screened hybrid": [1, 0]}, "charge_transition_levels": [{"transition": "(+1/0)", "caution": "Some of these results are doubtful; see the notes after them.", "from_the_vacuum_eV": {"HSE06": -4.91, "screened hybrid": -5.43, "r²SCAN+rVV10": -5.53, "rev-vdW-DF2": -5.64, "r²SCAN+rVV10 with spin–orbit coupling": -5.51}, "above_the_valence_band_eV": {"HSE06": 0.68, "screened hybrid": 0.42, "r²SCAN+rVV10": -0.13, "rev-vdW-DF2": -0.21, "r²SCAN+rVV10 with spin–orbit coupling": -0.25}, "below_the_conduction_band_eV": {"HSE06": 0.81, "screened hybrid": 1.54, "r²SCAN+rVV10": 1.24, "rev-vdW-DF2": 1.31, "r²SCAN+rVV10 with spin–orbit coupling": 1.21}, "notes_on_the_results": {"caution": ["At the charge 0 the same atoms were 0.4 eV lower as another defect, in HSE06, which isn't counted."]}}], "agreement_of_the_methods": "HSE06, r²SCAN+rVV10 and rev-vdW-DF2 agree on the sign of the formation energy from the elements, and span 0.22 eV, or 11% of the largest. HSE06, screened hybrid, r²SCAN+rVV10 and rev-vdW-DF2 agree on its charge at mid-gap, though a level lies close to there. From the vacuum, the 4 functionals' (+1/0) levels span 0.73 eV, or 49% of HSE06's gap.", "states": [{"charge": 1, "method": "HSE06", "net_spin_μB": 1, "structure": "One Ni lies 1.17 Å beyond the sheet's outer plane of atoms, in line with a site of W along the normal, with 3 Se at 2.36 (×2) and 2.39 Å and 1 W at 2.76 Å.", "largest_moments_μB": ["Ni 0.96"], "Bader_charges_e": ["Ni +0.51"], "one_electron_levels_in_the_gap_eV": {"HSE06": [], "r²SCAN+rVV10 with spin–orbit coupling": ["0.16: empty"]}, "charge_correction_eV": 0.76, "nearest_atoms": ["Ni 0.00 0.00 2.82", "Se 0.04 2.06 1.67", "Se -1.76 -1.07 1.67", "Se 1.81 -1.05 1.67", "W 0.02 -0.01 0.06"]}, {"charge": 0, "method": "HSE06", "net_spin_μB": 0, "structure": "One Ni lies 0.91 Å beyond the sheet's outer plane of atoms, in line with a site of W along the normal, with 3 Se at 2.25 Å and 1 W at 2.51 Å.", "Bader_charges_e": ["Ni +0.14"], "one_electron_levels_in_the_gap_eV": {"HSE06": ["0.15: filled, 49% on W, 30% on Se, 21% on Ni"], "r²SCAN+rVV10 with spin–orbit coupling": ["0.03 (×2): filled"]}, "nearest_atoms": ["Ni 0.00 0.00 2.57", "Se 0.00 2.07 1.69", "Se 1.79 -1.04 1.69", "Se -1.79 -1.04 1.69", "W 0.00 0.00 0.06"], "next_states_found": [{"higher_by_eV": {"HSE06": 0.36}, "net_spin_μB": 2, "structure": "One Ni lies 1.14 Å beyond the sheet's outer plane of atoms, in line with a site of W along the normal, with 3 Se at 2.36 (×2) and 2.38 Å and 1 W at 2.74 Å."}]}], "lowest_neutral_shapes_of_the_search": [{"method": "r²SCAN+rVV10, roughly, in the small cell", "above_the_lowest_eV": 0.0, "net_spin_μB": 0, "structure": "One Ni lies 0.88 Å beyond the sheet's outer plane of atoms, in line with a site of W along the normal, with 3 Se at 2.24 Å and 1 W at 2.50 Å."}, {"method": "r²SCAN+rVV10, roughly, in the small cell", "above_the_lowest_eV": 1.91, "net_spin_μB": 0, "structure": "One Ni lies 2.02 Å beyond the sheet's outer plane of atoms, in line with a site of Se along the normal, with 1 Se at 2.07 Å."}], "the_same_neutral_atoms_as_another_defect": {"lower_by_eV": {"HSE06": 0.43, "r²SCAN+rVV10": 0.64}, "method": "HSE06", "net_spin_μB": 0, "structure": "One Ni lies 0.88 Å from the sheet's middle plane, in a hollow, with 3 Se at 2.30 Å and 3 W at 2.35 Å."}, "run_times": ["r²SCAN+rVV10 single point in our DFT code (48 atoms): 34 s on 4 vCPUs (Intel Xeon).", "r²SCAN+rVV10 rough relaxations of the search, up to eight in turn, in our DFT code, 15 runs (49 atoms): 188 to 3,926 s each on 4 vCPUs (AMD EPYC 9755).", "relaxations with a learned potential, and not DFT (49 atoms): 3 s on one shared H100.", "relaxations with the learned potential PET-MAD, and not DFT (49 atoms): 76 s on 16 vCPUs (Intel Xeon).", "r²SCAN+rVV10 single point in our DFT code, 4 runs (108 to 109 atoms): 76 to 202 s each on 16 vCPUs (AMD EPYC 9755, Intel Xeon, Intel Xeon 6975P-C).", "r²SCAN+rVV10 relaxation in our DFT code, 7 runs (109 atoms): 112 to 301 s each on 16 vCPUs (AMD EPYC 9755, Intel Xeon 6975P-C).", "HSE06 single point in our DFT code (108 atoms): 291 s on 16 vCPUs (AMD EPYC 9755).", "HSE06 relaxation in our DFT code, 8 runs (109 atoms): 13 to 57 s each on one H100.", "r²SCAN+rVV10 search for a lower electronic state in our DFT code, 3 runs (109 atoms): 727 to 792 s each on 16 vCPUs (AMD EPYC 9755).", "HSE06 search for a lower electronic state in our DFT code, 3 runs (109 atoms): 59 to 89 s each on one H100.", "screened hybrid single point in our DFT code (108 atoms): 25 s on one H100.", "screened hybrid single point with a search for a lower electronic state in our DFT code, 2 runs (109 atoms): 49 to 318 s each on one H100.", "rev-vdW-DF2 single point in our DFT code (108 atoms): 64 s on 16 vCPUs (Intel Xeon).", "rev-vdW-DF2 relaxation with a search for a lower electronic state in our DFT code, 2 runs (109 atoms): 112 to 327 s each on 16 vCPUs (AMD EPYC 9755).", "r²SCAN+rVV10 spin–orbit single point in our DFT code (108 atoms): 15 s on one H100.", "r²SCAN+rVV10 spin–orbit single point with a search for a lower electronic state in our DFT code, 2 runs (109 atoms): 23 to 55 s each on one H100."]}